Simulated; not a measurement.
{"formula": "Ac2NpN2Te2", "space_group": "C2/m", "property": "Mössbauer parameters", "of": {"nucleus": "237Np"}, "method": {"name": "r²SCAN+rVV10", "program": "dft", "known_error": "In our tests its isomer shifts missed 6 measured ones by 6 mm/s on average, of a range of 92."}, "notes": ["The parameters are for atoms at rest. They are calculated with harder PAW data than usual. Velocities are for the γ ray of 59.54 keV. The coupling is eQVzz, for the ground level's tabulated quadrupole moment Q of +3886 mb (Stone, IAEA, INDC(NDS)-0833, 2021).", "The isomer shift is against NpAl₂, from the density at the nucleus by a straight line that is fitted to the measured shifts of 6 sites. So few sites, of which only one is in a metal, make the known error itself unsure. The one of Np(VI) was missed by 16 mm/s when it was left out of the fit. We haven't compared this nucleus's calculated couplings with measured ones.", "Spin–orbit coupling is left out, which can move the gradients at and beside Np and Te. In our tests it moved some heavy elements' by next to nothing, and Bi's in Bi₂Se₃ by over half.", "The gradients are those of the magnetic state, whose order, uneven filling of the orbitals or slight distortion can give a site a gradient or an asymmetry that the structure's symmetry forbids.", "The remaining notes are on the crystal's structure and ground state.", "A partly filled 5f shell has several states in r²SCAN, and a calculation can end in one that is up to 0.1 eV per atom above the lowest, with another gap and another ranking of the magnetic orders.", "The ground state's moments on neptunium are the spins alone, without the orbital moments that spin–orbit coupling brings. The real moments on neptunium, and their order, may be quite different, or they may vanish.", "r²SCAN puts the filled 5f levels of neptunium too high and the empty ones too low, so the real gap may be much wider than r²SCAN's.", "The ground state's two gaps alone don't show whether spin–orbit coupling has inverted the bands.", "With spin–orbit coupling a gap in r²SCAN+rVV10 is usually too narrow, unless the bands are inverted, so it needn't be nearer the real one than the gap without.", "r²SCAN+rVV10 can choose the wrong magnetic order, or give one to a crystal that really has none."], "structure": {"cell": {"a": 12.685, "b": 4.269, "c": 8.024, "beta": 121.89}, "sites": [["Ac", "4i", 0.1949, 0, 0.759], ["Np", "2a", 0, 0, 0], ["N", "4i", 0.1819, 0, 0.0692], ["Te", "4i", 0.4347, 0, 0.667]], "relaxed_in": "r²SCAN+rVV10", "starting_structure": "a calculated one from the Alexandria database"}, "values": {"sites": {"Np": {"isomer_shift_mm_per_s": 0, "quadrupole_coupling_mm_per_s": null}}}, "ground_state": {"method": "r²SCAN+rVV10", "program": "dft", "energy_above_hull_meV_per_atom": 0, "magnetic_order": "antiferromagnetic"}, "notes_on_the_results": {"notes": ["At Np the calculation gives a quadrupole coupling eQVzz of −85.76 mm/s, from Vzz = −43.8 towards a neighbouring N and η = 0.02, with Vzz in 10²¹ V/m².", "No quadrupole coupling is given as a value, since the f shell may be partly filled, and this calculation can't be relied on for which of its orbitals are filled.", "No hyperfine field is given, since at Np it usually comes mostly from the 5f electrons' orbital moment, which needs spin–orbit coupling."]}, "run_times": {"this_property": ["r²SCAN+rVV10 single point with electric field gradients (14 atoms, 288 k-points, spin-polarised, 800 eV cutoff): 6.8 min on 16 vCPUs (Intel Xeon)."]}}